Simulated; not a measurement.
{"formula": "AgMnInTe3", "space_group": "Cm", "property": "piezoelectric response", "method": {"name": "r²SCAN+rVV10, from the Berry phases and stresses of strained cells, the Born charges and the vibrations at Γ, at 0 K, with those charges from Berry phases, and with the electronic permittivity in PBEsol+U (U = 3.9 eV on Mn), in its magnetic order and averaged over that order's domains", "program": "dft", "known_error": "In our tests of r²SCAN on three crystals like wurtzite, d₃₃ was 2 to 20% from the measured one, and a soft crystal's coefficients, or those whose electrons' and atoms' parts largely cancel, can be much further off; none of those tests was on a magnet."}, "notes": ["The coefficients are the independent ones of one structural domain, in Voigt's notation, with x along a and y in the plane of a and b. e is for a held strain, and d for a free crystal. Both change sign in the inverted crystal.", "The values leave out spin–orbit coupling.", "The remaining notes are on the crystal's structure and ground state.", "Without a U, the gap in r²SCAN+rVV10 of a compound with moments on an open d shell can be several times too narrow.", "r²SCAN+rVV10 can choose the wrong magnetic order, or give one to a crystal that really has none."], "caution": "Some of these results are doubtful; see the notes after them.", "values": {"largest_longitudinal_e_C_per_m2": 0.14, "largest_longitudinal_d_pC_per_N": 3.8, "largest_shear_d_pC_per_N": 5.0, "size_of_hydrostatic_d_pC_per_N": 0.7, "largest_longitudinal_g_mV_m_per_N": 36.1, "largest_thickness_coupling_k2_percent": 0.3, "largest_shear_thickness_coupling_k2_percent": 0.4, "largest_clamped_film_e31f_C_per_m2": 0.1, "largest_harvesting_figure_GPa": 0.1, "e_C_per_m2": {"e11": -0.09, "e12": 0.0, "e13": 0.02, "e15": 0.06, "e24": -0.02, "e26": 0.01, "e31": 0.08, "e32": -0.06, "e33": 0.01, "e35": 0.0}, "d_pC_per_N": {"d11": -2.1, "d12": 1.0, "d13": 0.5, "d15": 4.3, "d24": -1.3, "d26": 0.1, "d31": 2.1, "d32": -2.2, "d33": 0.4, "d35": -0.5}, "elastic_constants_GPa": {"C11": 65.5, "C12": 30.1, "C13": 33.6, "C22": 62.8, "C23": 36.6, "C33": 61.1, "C44": 15.5, "C55": 13.3, "C66": 9.2, "C15": -0.9, "C25": -3.9, "C35": 6.1, "C46": -3.9}}, "structure": {"cell": {"a": 14.939, "b": 4.511, "c": 6.404, "beta": 115.21}, "sites": [["Ag", "2a", 0, 0, 0], ["Mn", "2a", 0.3362, 0, 0.3369], ["In", "2a", 0.6657, 0, 0.6827], ["Te", "2a", 0.17, 0, 0.4168], ["Te", "2a", 0.4946, 0, 0.7472], ["Te", "2a", 0.8357, 0, 0.1008]], "relaxed_in": "r²SCAN+rVV10", "starting_structure": "a calculated one, made by putting other elements into a structure from the Materials Project or the Crystallography Open Database and relaxing it with the learned potential PET-OMat"}, "ground_state": {"method": "r²SCAN+rVV10", "program": "dft", "energy_above_hull_meV_per_atom": 21, "magnetic_order": "antiferromagnetic"}, "notes_on_the_results": {"notes": ["Perturbation theory here doesn't take r²SCAN with spin, so the electronic permittivity, on which k² and g rest in part, is PBEsol+U's. HSE06 gave no electronic permittivity. The response to a field didn't converge with the k-points of our usual mesh, and no finer one was run. So PBEsol stood in for HSE06, with a U of 3.9 eV on Mn. In our tests PBEsol+U's value was 8 to 34% above HSE06's in seven magnets, and 81% in one with a narrow gap, so it doesn't compare well with another crystal's in HSE06.", "The longitudinal e is largest in size along (x, y, z) = (−0.93, 0.00, 0.37), at +0.14 C/m². Of that, −0.50 comes from the electrons with the atoms held, and +0.64 from the atoms' shifts, to which the vibration at 178 cm⁻¹ (52% In and 40% Te, by kinetic energy) gives +0.40.", "A plate's most nearly longitudinal thickness vibration has a coupling k² of up to 0.3%, with the plate's normal along (x, y, z) = (−0.90, 0.00, 0.43). Along it, the static permittivity with the cell held is 11.9, and the stiffness against stretching is 63 GPa. A shear thickness vibration's k² is up to 0.4%, with the normal along (x, y, z) = (−0.61, 0.46, 0.65). Its motion is along (x, y, z) = (0.78, 0.55, 0.29), with an e of 0.08 C/m² in size and a stiffness at zero field of 16.7 GPa. The static permittivity along that normal is 12.1.", "In a film that its substrate holds in the plane, the transverse coefficient e₃₁,f, which is the charge on its faces for a stretch in the plane, is up to 0.10 C/m² in size, with the film's normal along (x, y, z) = (−0.94, 0.00, 0.35). With that normal, e₃₁,f is −0.10 C/m² for a stretch along (x, y, z) = (0.35, 0.00, 0.94), against −0.09 for one across that. Of the −0.10, +0.46 comes from the electrons with the atoms held, and −0.56 from the atoms' shifts. The harvesting figure e₃₁,f²/ε is up to 0.10 GPa, with the normal along (x, y, z) = (−0.94, 0.00, 0.35), where the film's relative permittivity is 11.9.", "In size, the largest longitudinal d is 3.8 pC/N, along (x, y, z) = (−0.89, 0.00, 0.46). The largest voltage coefficient g of a plate with electrodes on its faces, which is d over the free crystal's permittivity, both along its normal, is 36.1 mV m/N, along (x, y, z) = (−0.89, 0.00, 0.46). The largest shear coefficient of any cut is 5.0 pC/N in size, with the field along (x, y, z) = (−0.60, 0.52, 0.61), and the shear in a plane that contains the field. The hydrostatic coefficient, which is the polarisation that an equal pressure on all sides gives, is 0.7 pC/N in size.", "The electrons' and the atoms' parts largely cancel, so e and the figures that follow from it are rough.", "A run warned that its k-mesh is coarse for the Berry phase, since the states at two neighbouring points overlap by only 0.79. So e and the figures that follow from it may be off, by an amount that we haven't tested.", "For comparison, the crystal was relaxed again and calculated wholly in PBEsol, with a U of 3.9 eV on Mn, without dispersion forces. Its volume there is 0.4% larger. Its gap on the k-mesh is then 0.44 eV. That gives a largest longitudinal e of 0.08 C/m² and d of 2.3 pC/N. That relaxation, and any run in PBEsol with phonons or Berry phases, count in this record's times, but not in its values."]}, "run_times": {"this_property": ["r²SCAN+rVV10 finite-difference Γ-point phonons with their ground state (12 atoms, 60 k-points, spin-polarised): 8.1 min on 16 vCPUs (AMD EPYC).", "r²SCAN+rVV10 single point with Berry-phase polarisation, 50 runs (12 atoms, spin-polarised): from 28 s to 84 s (both of those: 120 k-points) on 16 vCPUs, summing to 41 min.", "HSE06 single point (12 atoms, 24 k-points, spin-polarised): 56 s on 16 vCPUs (AMD EPYC).", "HSE06 DFPT permittivity and Born charges with their ground state (12 atoms, 24 k-points, spin-polarised): 49 min on 32 vCPUs (AMD EPYC).", "PBEsol+U single point, 6 runs (12 atoms, spin-polarised): from 8 s (18 k-points, light settings) to 22 s (24 k-points) on 4 vCPUs (AMD EPYC), summing to 82 s.", "PBEsol+U single point, 3 runs (12 atoms, spin-polarised): from 20 s (100 k-points) to 24 s (128 k-points) on 16 vCPUs (AMD EPYC), summing to 67 s.", "PBEsol+U search for the lowest filling of the orbitals, 3 runs (12 atoms, 8 k-points, spin-polarised, light settings): 6 to 14 s each on 4 vCPUs (AMD EPYC), summing to 30 s.", "PBEsol+U single point with band energies, 4 runs (12 atoms, 100 k-points, spin-polarised): from 28 s (bands at 29 k-points) to 63 s (bands at 197 k-points) on 16 vCPUs, summing to 3.0 min.", "PBEsol+U DFPT permittivity and Born charges with their ground state (12 atoms, 100 k-points, further k-points of its own for the field's response, spin-polarised): 7.8 min on 16 vCPUs (AMD EPYC).", "PBEsol+U relaxation (12 atoms, 60 k-points, spin-polarised, 6 steps): 34 s on 16 vCPUs (AMD EPYC).", "PBEsol+U DFPT Γ-point phonons, permittivity and Born charges with their ground state (12 atoms, 100 k-points, further k-points of its own for the field's response, spin-polarised): 11 min on 16 vCPUs (AMD EPYC).", "PBEsol+U single point with Berry-phase polarisation, 13 runs (12 atoms, 210 k-points, spin-polarised): 33 to 66 s each on 16 vCPUs (AMD EPYC), summing to 10 min.", "Together these used 49 vCPU-hours."]}}